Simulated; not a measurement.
{"formula": "BeTe", "space_group": "P6_3mc", "property": "dielectric response", "method": {"name": "r²SCAN perturbation theory, at 0 K", "program": "dft", "known_error": "In our tests against measurements, in r²SCAN, electronic permittivities of main-group and closed-shell compounds were typically 4% too high (65 crystals), and static ones under 20 were 4% off (85, mostly measured at room temperature)."}, "notes": ["The indices and the reflectance, at normal incidence, hold well below the gap and above the vibrations, and the polarisability is by Clausius and Mossotti's relation. A single permittivity is a mean over directions, and the single index and the reflectance follow from the mean electronic permittivity. The principal indices are listed lowest first, and the birefringence is their spread.", "Tensors have x along a and y in the plane of a and b, and a Born tensor is that of the atom at its site's listed position, with a row for each direction of the field.", "The listed frequencies are harmonic, at Γ and transverse, with each degenerate set given once. Stability away from Γ wasn't calculated.", "The static permittivity is for a cell that keeps its shape, so it leaves out any part from a piezoelectric strain.", "The values leave out spin–orbit coupling.", "The remaining notes are on the crystal's structure and ground state.", "The gap in r²SCAN is typically 20 to 30% too narrow, by our tests.", "With spin–orbit coupling a gap in r²SCAN is usually too narrow, so it needn't be nearer the real one than the gap without."], "caution": "Some of these results are doubtful; see the notes after them.", "structure": {"cell": {"a": 3.987, "c": 6.582}, "sites": [["Be", "2b", "1/3", "2/3", 0], ["Te", "2b", "1/3", "2/3", 0.3736]], "relaxed_in": "r²SCAN", "starting_structure": "a calculated one from the Materials Project"}, "values": {"static_permittivity": 8.04, "electronic_permittivity": 6.83, "ionic_permittivity": 1.21, "refractive_index": 2.61, "principal_refractive_indices": [2.602, 2.602, 2.636], "birefringence": 0.034, "reflectance_below_the_gap": 0.199, "electronic_polarisability_Å3_per_formula_unit": 7.14, "static_permittivity_tensor": [[7.91, 0, 0], [0, 7.91, 0], [0, 0, 8.3]], "electronic_permittivity_tensor": [[6.77, 0, 0], [0, 6.77, 0], [0, 0, 6.95]], "born_charges_e": [{"site": "Be", "mean": 1.4, "tensor": [[1.36, 0, 0], [0, 1.36, 0], [0, 0, 1.46]]}, {"site": "Te", "mean": -1.4, "tensor": [[-1.36, 0, 0], [0, -1.36, 0], [0, 0, -1.46]]}], "infrared_active_frequencies_cm-1": [453, 457], "permittivity_that_each_adds": [0.45, 0.76], "other_optical_frequencies_cm-1": [70, 161, 435, 501], "highest_polar_longitudinal_frequency_cm-1": 495}, "measured": ["Measured on BeTe (zinc blende, F-43m): electronic permittivity 7 (298 K, infrared reflection).", "Measured on BeTe (F-43m): electronic permittivity 6.9.", "Measured on BeTe (F-43m): highest zone-centre phonon 461 cm⁻¹ (film, Raman scattering).", "Measured on BeTe (F-43m): refractive index 2.65 (at 589 nm)."], "ground_state": {"method": "r²SCAN", "program": "dft", "energy_above_hull_meV_per_atom": 6, "magnetic_order": "none"}, "notes_on_the_results": {"notes": ["The k-mesh may be coarse for the vibrations. It wasn't refined further, since a small error in their forces would change the static permittivity by under 4%.", "Of the 1.21 that the ions add to the mean permittivity, 0.76 comes from the vibration at 457 cm⁻¹ (kinetic energy 93% Be) and 0.45 from that at 453 cm⁻¹ (93% Be). The polar vibrations' mean frequency, weighted by what each adds and taken over inverse squares, is 456 cm⁻¹.", "The lowest optical vibration's kinetic energy is 95% Te, and the highest one's 100% Be.", "The remaining notes are on the crystal's structure and ground state.", "The crystal lies 6 meV per atom above another structure of this formula, one from the Materials Project in space group F-43m."]}, "run_times": {"this_property": ["r²SCAN DFPT Γ-point phonons, permittivity and Born charges with their ground state (4 atoms, 144 k-points, 600-point k-mesh for the density and further k-points of its own for the field's response): 31 s on 4 vCPUs (AMD EPYC)."]}}